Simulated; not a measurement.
{"property": "hyperfine couplings of a paramagnetic defect, as ESR and ENDOR would see them", "host": "zinc-blende GaAs", "formula": "GaAs", "defect": "As on a site of Ga next to Zn on a site of Ga", "symbol": "As_Ga–Zn_Ga", "charge": 0, "spin_S": "1/2", "method": "Every coupling is calculated by DFT, and not measured, in the plane-wave PAW program VASP 6.6.1 (a patched build), with the tensors as in Szász, Hornos, Marsman and Gali (Phys. Rev. B 88, 075202). Each is under its method's name: the screened hybrid HSE06; DD-PBE0, an unscreened hybrid with a share of 1/ε∞ = 0.086 of exact exchange (with ε∞ from r²SCAN in our DFT code); the meta-GGA r²SCAN; or the GGA PBEsol. With less exact exchange a trapped carrier tends to spread further. The cell has 216 sites, on r²SCAN's lattice from our DFT code, with one mean-value k-point, a cutoff of 400 eV and the PAW files As_GW, Ga_GW and Zn_GW. The starting structure and the spin came from an earlier search over sites, shapes and spins, in r²SCAN and HSE06 in our DFT code. HSE06 relaxed it at that spin, aiming at forces under 0.05 eV/Å. Each method was then made self-consistent at that one structure and spin, from HSE06's orbitals. To show the one k-point's error, which is probably smaller in the hybrids, PBEsol was also run on a 2×2×2 Monkhorst–Pack mesh. It leaves out the frozen core's polarisation at As, Ga and Zn. No quadrupole coupling is given for Ga, as the field gradient there depends too much on the PAW file or on spin–orbit coupling. The calculation is scalar-relativistic, with no spin–orbit coupling, and so has no g shift and no orbital term. It has no vibrations either. Nuclear spins, moments and abundances are from EasySpin's table, after Stone (IAEA INDC(NDS)-0658 and 0650). For Zn the quadrupole moment is from Stone's later table (INDC(NDS)-0833).", "lab_check": "For nuclei other than transition-metal guests' own, the method passed its check against 73 measured couplings of 45 centres: HSE06's median error in a coupling's size was 7%, with 65 within 30%. DD-PBE0's was 7%, r²SCAN's 10% and PBEsol's 19%. HSE06's median error in 16 measured quadrupole couplings' sizes was 8%, and 58 of 71 centres had the point group of their source's model. Signs weren't checked, and many of the measured values were read from abstracts or from others' tables. Another 8 measured centres have no finished calculation.", "known_error": "In tests in HSE06 on a few centres, the largest coupling of the atom with the most spin changed by up to 7% in a cell twice as large (5 centres, in SiC, AlN, Si₃N₄ and HfO₂), by up to 3% with a higher cutoff and finer grids (9 centres), and by under 1% when relaxed further (10). In the first two of those tests, weaker couplings changed by up to 11% and 6%. All of those were at the Γ point. For five more centres in smaller cells of InGaZnO₄, In₂O₃ and ZnO, three of them at a mean-value point, the higher cutoff and finer grids changed none by over 4%. In narrower gaps the spin reaches further, and the errors are larger: for Se⁺ in Si, in PBEsol, 512 sites on a mesh changed the nearest Si's coupling by about 20%, and a weaker one by over a factor of two. Each PAW file was tested on a few small radicals or free ions, against all-electron X2C in PySCF in the same functional, with the coupling's operator by our own code. Each isotope below has VASP's error in a for the worst test with s-like spin, and for the worst with pure p or d spin, whose a comes from polarisation alone, where there was such a test. Those errors are percentages of the all-electron HSE06 value, and a positive one lies on the side away from zero. With p or d spin, much of r²SCAN's and PBEsol's difference from HSE06 in a is this error in the core's treatment, so b and the atoms' spins compare the functionals more fairly. The field gradients weren't tested in that way. Quadrupole couplings of B, Zn, Ga, Ge and In may be somewhat off. Searching 61 defects again, with three times the random moves, found a lower state at 7 of their 183 stable charges (4%).", "definitions": "Couplings are for H = S·A·I, with the state's whole spin S, and include the sign of the isotope's magnetic moment. The isotropic part a is the contact term. The axial part b is half of the dipolar principal value of largest size, so an axial tensor has a + 2b along its axis and a − b across it. At g = 2, 28.0 MHz splits a line by 1 mT. Vzz is the electric field gradient's principal value of largest size, and η is |Vxx − Vyy|/|Vzz|. In the methods other than HSE06, b and Vzz are from the principal values whose axes lie nearest to HSE06's. An atom's spin is the net spin, in electrons, of all the space that is nearer to it than to any other atom, so a vacancy's is shared among its neighbours. The parts by angular momentum are those within its PAW sphere, which misses much of a diffuse orbital and can take in some of a neighbour's. Places are in Å from the defect's middle. They and the axes are in the Cartesian frame of the primitive cell below. A small v is a vacancy.", "structure_in_HSE06": {"in_words": "One As lies on a 4-fold site of Ga, with 4 As at 2.49 to 2.55 Å. One Zn lies on a 4-fold site of Ga, with 4 As at 2.43 to 2.47 Å. Those two atoms are 4.04 Å apart.", "atoms_as_element_x_y_z_spin": ["As 1.43 0.03 1.43 0.05", "Zn -1.43 -0.03 -1.43 0.00", "As -2.85 -1.39 -0.01 0.00", "As -0.01 -1.39 -2.85 0.00", "As -2.81 1.43 -2.81 0.01", "As -0.02 1.44 -0.02 0.10", "As 2.89 1.52 2.89 0.17", "As 2.87 -1.44 -0.08 0.18", "As -0.08 -1.44 2.87 0.18"]}, "spin_on_all_atoms_by_element": {"HSE06": {"As": 0.85, "Ga": 0.15, "Zn": 0.0}, "DD-PBE0": {"As": 0.83, "Ga": 0.17, "Zn": 0.0}, "r²SCAN": {"As": 0.86, "Ga": 0.14, "Zn": 0.0}, "PBEsol": {"As": 0.81, "Ga": 0.19, "Zn": 0.0}, "PBEsol on the mesh": {"As": 0.81, "Ga": 0.18, "Zn": 0.01}}, "isotopes": {"⁷⁵As": {"I": "3/2", "γ/2π_MHz/T": 7.315, "Q_barn": 0.314, "natural_abundance_percent": 100.0, "tests_on_radicals": {"with s-like spin": {"all_electron_a_in_HSE06_MHz": 1127, "VASP's_error_percent": {"HSE06": 2, "r²SCAN": -3, "PBEsol": 3}}, "with pure p spin": {"all_electron_a_in_HSE06_MHz": -25.0, "VASP's_error_percent": {"HSE06": 43, "r²SCAN": 218, "PBEsol": -30}}, "VASP's_error_in_b_in_HSE06_percent": 1}}, "⁶⁷Zn": {"I": "5/2", "γ/2π_MHz/T": 2.669, "Q_barn": 0.122, "natural_abundance_percent": 4.1, "tests_on_radicals": {"with s-like spin": {"all_electron_a_in_HSE06_MHz": 577, "VASP's_error_percent": {"HSE06": -2, "r²SCAN": -1, "PBEsol": 0}}, "VASP's_error_in_b_in_HSE06_percent": 3}}, "⁶⁹Ga": {"I": "3/2", "γ/2π_MHz/T": 10.248, "Q_barn": 0.171, "natural_abundance_percent": 60.108, "tests_on_radicals": {"with s-like spin": {"all_electron_a_in_HSE06_MHz": 1783, "VASP's_error_percent": {"HSE06": 1, "r²SCAN": -4, "PBEsol": 1}}, "with pure p spin": {"all_electron_a_in_HSE06_MHz": -310, "VASP's_error_percent": {"HSE06": 6, "r²SCAN": 39, "PBEsol": 2}}, "VASP's_error_in_b_in_HSE06_percent": 3}}}, "about_the_shells": "No symmetry was imposed on the runs. The approximate point group has those of the crystal's operations that keep the nearby atoms within 0.07 Å (0.2 Å in a flexible network, if its bonds match), and the main spins and their couplings within 15%, in HSE06 or on a mesh if one was run. Spins and tensors are averaged over it, since the supercell and its k-point often have less symmetry than the defect. Where they split like nuclei by more than that, the group found is too low. A shell is the nuclei of one element that lie about as far from the defect's middle and whose principal values match within about 5% of the largest, by symmetry or by chance. Its values are their mean, and its place, neighbours and axis are those of one of them. Only the defect's own atoms, those with the most spin and the most strongly coupled are given, and none that lies nearly as close to the defect's image in the next cell. The values are for one frozen structure, whose spin can be gathered on fewer atoms than ESR finds. A real centre that hops or tunnels between like distortions shows their average, and one on another of the host's sites may differ.", "approximate_point_group": "Cs", "shells": [{"nucleus": "⁷⁵As", "count": 1, "role": "the defect's own", "place_Å": "1.43 0.03 1.43", "from_the_nearest_atom_with_the_most_spin_Å": 2.55, "neighbours": "4 As at 2.49 to 2.55 Å", "spin_on_each_atom": {"HSE06": 0.051, "DD-PBE0": 0.071, "r²SCAN": 0.056, "PBEsol": 0.087, "PBEsol on the mesh": 0.084}, "spin_in_its_sphere_in_HSE06": {"s": 0.112, "p": -0.036, "d": 0.001}, "isotropic_a_MHz": {"HSE06": 2804, "DD-PBE0": 2528, "r²SCAN": 2673, "PBEsol": 2280, "PBEsol on the mesh": 2332}, "axial_b_MHz": {"HSE06": 11.4, "r²SCAN": 11.6, "PBEsol": 6.61, "PBEsol on the mesh": 3.77}, "principal_values_in_HSE06_MHz": [2827, 2794, 2791], "axis_of_b_in_HSE06": "-0.57 0.58 -0.57", "quadrupole_coupling_eQVzz/h_MHz": {"HSE06": -22.6, "DD-PBE0": -18.3, "r²SCAN": -18.9, "PBEsol": -14.9, "PBEsol on the mesh": -19.3}, "η_in_HSE06": 0.12}, {"nucleus": "⁶⁷Zn", "count": 1, "role": "the defect's own", "place_Å": "-1.43 -0.03 -1.43", "from_the_nearest_atom_with_the_most_spin_Å": 4.72, "neighbours": "4 As at 2.43 to 2.47 Å", "spin_on_each_atom": {"HSE06": 0.003, "DD-PBE0": 0.003, "r²SCAN": 0.002, "PBEsol": 0.004, "PBEsol on the mesh": 0.005}, "spin_in_its_sphere_in_HSE06": {"s": -0.001, "d": 0.002}, "isotropic_a_MHz": {"HSE06": -3.03, "DD-PBE0": -2.7, "r²SCAN": -3.36, "PBEsol": -2.15, "PBEsol on the mesh": -1.43}, "axial_b_MHz": {"HSE06": -0.17, "DD-PBE0": -0.22, "r²SCAN": -0.19, "PBEsol": -0.25, "PBEsol on the mesh": -0.26}, "principal_values_in_HSE06_MHz": [-3.38, -2.95, -2.77], "axis_of_b_in_HSE06": "-0.71 0.00 0.71", "quadrupole_coupling_eQVzz/h_MHz": {"HSE06": 6.03, "DD-PBE0": 5.92, "r²SCAN": 5.97, "PBEsol": 5.78, "PBEsol on the mesh": 5.82}, "η_in_HSE06": 0.46}, {"nucleus": "⁷⁵As", "count": 2, "role": "the one with the most spin in HSE06", "place_Å": "2.87 -1.44 -0.08", "neighbours": "3 Ga at 2.47 to 2.48 Å and 1 As at 2.55 Å", "spin_on_each_atom": {"HSE06": 0.182, "DD-PBE0": 0.166, "r²SCAN": 0.181, "PBEsol": 0.149, "PBEsol on the mesh": 0.147}, "spin_in_its_sphere_in_HSE06": {"s": 0.01, "p": 0.09}, "isotropic_a_MHz": {"HSE06": 204, "DD-PBE0": 177, "r²SCAN": 198, "PBEsol": 167, "PBEsol on the mesh": 150}, "axial_b_MHz": {"HSE06": 60.5, "DD-PBE0": 55.2, "r²SCAN": 60.4, "PBEsol": 49.3, "PBEsol on the mesh": 49.3}, "principal_values_in_HSE06_MHz": [325, 144, 142], "axis_of_b_in_HSE06": "-0.57 0.58 0.58", "quadrupole_coupling_eQVzz/h_MHz": {"HSE06": 123, "DD-PBE0": 116, "r²SCAN": 117, "PBEsol": 112, "PBEsol on the mesh": 113}, "η_in_HSE06": 0.15}, {"nucleus": "⁷⁵As", "count": 1, "place_Å": "2.89 1.52 2.89", "from_the_nearest_atom_with_the_most_spin_Å": 4.19, "neighbours": "3 Ga at 2.47 Å and 1 As at 2.54 Å", "spin_on_each_atom": {"HSE06": 0.172, "DD-PBE0": 0.156, "r²SCAN": 0.17, "PBEsol": 0.14, "PBEsol on the mesh": 0.137}, "spin_in_its_sphere_in_HSE06": {"s": 0.01, "p": 0.084}, "isotropic_a_MHz": {"HSE06": 192, "DD-PBE0": 166, "r²SCAN": 185, "PBEsol": 155, "PBEsol on the mesh": 136}, "axial_b_MHz": {"HSE06": 56.9, "DD-PBE0": 51.7, "r²SCAN": 56.5, "PBEsol": 46.0, "PBEsol on the mesh": 45.8}, "principal_values_in_HSE06_MHz": [305, 136, 134], "axis_of_b_in_HSE06": "0.58 0.58 0.58", "quadrupole_coupling_eQVzz/h_MHz": {"HSE06": 116, "DD-PBE0": 109, "r²SCAN": 110, "PBEsol": 105, "PBEsol on the mesh": 106}, "η_in_HSE06": 0.09}, {"nucleus": "⁷⁵As", "count": 1, "place_Å": "-0.02 1.44 -0.02", "from_the_nearest_atom_with_the_most_spin_Å": 4.09, "neighbours": "2 Ga at 2.46 Å, 1 Zn at 2.47 Å and 1 As at 2.49 Å", "spin_on_each_atom": {"HSE06": 0.105, "DD-PBE0": 0.098, "r²SCAN": 0.104, "PBEsol": 0.088, "PBEsol on the mesh": 0.102}, "spin_in_its_sphere_in_HSE06": {"s": 0.002, "p": 0.053}, "isotropic_a_MHz": {"PBEsol": 18.0, "PBEsol on the mesh": 50.7}, "axial_b_MHz": {"HSE06": 36.9, "DD-PBE0": 34.6, "r²SCAN": 36.7, "PBEsol": 31.1, "PBEsol on the mesh": 34.7}, "principal_values_in_HSE06_MHz": [103, -8.48, -7.56], "axis_of_b_in_HSE06": "0.60 -0.52 0.60", "quadrupole_coupling_eQVzz/h_MHz": {"HSE06": 169, "DD-PBE0": 158, "r²SCAN": 161, "PBEsol": 151, "PBEsol on the mesh": 142}, "η_in_HSE06": 0.49}, {"nucleus": "⁶⁹Ga", "count": 2, "place_Å": "7.10 0.02 -4.25", "from_the_nearest_atom_with_the_most_spin_Å": 6.12, "neighbours": "4 As at 2.45 to 2.46 Å", "spin_on_each_atom": {"HSE06": 0.007, "DD-PBE0": 0.007, "r²SCAN": 0.007, "PBEsol": 0.008, "PBEsol on the mesh": 0.006}, "spin_in_its_sphere_in_HSE06": {"s": 0.003, "p": 0.003}, "isotropic_a_MHz": {"PBEsol": 50.3, "PBEsol on the mesh": 35.0}, "axial_b_MHz": {"HSE06": 1.36, "DD-PBE0": 1.38, "r²SCAN": 1.51, "PBEsol": 1.39, "PBEsol on the mesh": 1.2}, "principal_values_in_HSE06_MHz": [41.8, 37.9, 37.6], "axis_of_b_in_HSE06": "0.33 0.81 -0.49"}, {"nucleus": "⁶⁹Ga", "count": 2, "place_Å": "-4.26 -5.65 1.42", "from_the_nearest_atom_with_the_most_spin_Å": 6.11, "neighbours": "4 As at 2.45 to 2.46 Å", "spin_on_each_atom": {"HSE06": 0.006, "DD-PBE0": 0.007, "r²SCAN": 0.007, "PBEsol": 0.007, "PBEsol on the mesh": 0.006}, "spin_in_its_sphere_in_HSE06": {"s": 0.002, "p": 0.003}, "isotropic_a_MHz": {"PBEsol": 49.5, "PBEsol on the mesh": 34.7}, "axial_b_MHz": {"HSE06": 1.31, "DD-PBE0": 1.32, "r²SCAN": 1.45, "PBEsol": 1.32, "PBEsol on the mesh": 1.16}, "principal_values_in_HSE06_MHz": [41.4, 37.6, 37.3], "axis_of_b_in_HSE06": "0.50 0.32 0.80"}, {"nucleus": "⁶⁹Ga", "count": 2, "place_Å": "7.10 5.69 1.42", "from_the_nearest_atom_with_the_most_spin_Å": 8.43, "neighbours": "4 As at 2.45 to 2.46 Å", "spin_on_each_atom": {"HSE06": 0.006, "DD-PBE0": 0.007, "r²SCAN": 0.007, "PBEsol": 0.007, "PBEsol on the mesh": 0.006}, "spin_in_its_sphere_in_HSE06": {"s": 0.002, "p": 0.003}, "isotropic_a_MHz": {"PBEsol": 49.4, "PBEsol on the mesh": 34.1}, "axial_b_MHz": {"HSE06": 1.3, "DD-PBE0": 1.31, "r²SCAN": 1.44, "PBEsol": 1.32, "PBEsol on the mesh": 1.14}, "principal_values_in_HSE06_MHz": [41.2, 37.4, 37.1], "axis_of_b_in_HSE06": "-0.33 -0.49 0.81"}], "agreement_between_methods": {"about": "Each is against HSE06. The overlap is 1 − Σ|s − s′|/Σ(|s| + |s′|) over all atoms, and is 1 where their spins are the same. The counts and the mean are over the shells above that have a principal value of 5 MHz or more in HSE06, and the mean is of the changes' sizes, in the principal value whose axis lies nearest to that of HSE06's largest.", "DD-PBE0": {"overlap_of_the_atoms'_spins": 0.94, "shells_with_the_same_sign_of_a": "7 of 7", "same_strongest_shell": true, "mean_change_in_the_largest_principal_value_percent": 11}, "r²SCAN": {"overlap_of_the_atoms'_spins": 0.98, "shells_with_the_same_sign_of_a": "7 of 7", "same_strongest_shell": true, "mean_change_in_the_largest_principal_value_percent": 5}, "PBEsol": {"overlap_of_the_atoms'_spins": 0.89, "shells_with_the_same_sign_of_a": "7 of 7", "same_strongest_shell": true, "mean_change_in_the_largest_principal_value_percent": 22}}, "host_crystal": {"space_group": "F-43m", "primitive_cell_Å": ["2.8340 -2.8341 0.0000", "-2.8340 0.0000 -2.8340", "2.8340 2.8341 0.0000"], "supercell_matrix": [[3, 6, 3], [3, 0, 3], [3, 0, -3]], "nearest_image_Å": 17}, "run_times": ["a rough start in PBEsol or PBEsol+U, an HSE06 relaxation, and the couplings in HSE06 and then in the three other methods, and in PBEsol on a mesh, in VASP (216 atoms): 9,672 s on 32 vCPUs (AMD EPYC)."]}